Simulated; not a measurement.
{"formula": "SrCaZnN2", "space_group": "I4mm", "property": "infrared spectrum", "method": {"name": "r²SCAN, from the harmonic vibrations at Γ and the Born charges", "program": "dft", "known_error": "In our tests of r²SCAN on 200 measured infrared and Raman lines of 41 crystals, half of the frequencies were within 1.6% and nine in ten within 7%, soft ones worst, but no intensity was compared with a measurement."}, "notes": ["By symmetry, the optical modes are 4A1 + 4E, seen in both Raman and infrared spectra.", "Only a few kinds of bond are examined in naming a mode's motion, so it may also stretch others.", "The lines are at their harmonic, transverse frequencies. Stability away from Γ wasn't calculated. Intensities are areas, averaged over directions and for a mole of the formula as it's written. A relative one has the largest as 100. Brackets give the direction of the field that is absorbed. Only the main shares of the kinetic energy are given.", "The remaining notes are on the crystal's structure and ground state.", "The gap in r²SCAN is typically 20 to 30% too narrow, by our tests."], "caution": "Some of these results are doubtful; see the notes after them.", "structure": {"cell": {"a": 3.733, "c": 12.611}, "sites": [["Sr", "2a", 0, 0, 0], ["Ca", "2a", 0, 0, 0.322], ["Zn", "2a", 0, 0, 0.658], ["N", "2a", 0, 0, 0.5134], ["N", "2a", 0, 0, 0.802]], "relaxed_in": "r²SCAN", "starting_structure": "a calculated one from the Open Quantum Materials Database"}, "values": {"infrared_active_lines": 8, "strongest_line_cm-1": 653, "its_intensity_km_per_mol": 1270, "total_intensity_km_per_mol": 4263, "highest_polar_longitudinal_frequency_cm-1": 784, "lines": [{"frequency_cm-1": 123, "symmetry": "E (⊥ c)", "relative_intensity": 32, "raman_active": true, "kinetic_energy": "Zn 34%, N 33%, Sr 30%"}, {"frequency_cm-1": 147, "symmetry": "E (⊥ c)", "relative_intensity": 12, "raman_active": true, "kinetic_energy": "Ca 78%, Sr 17%"}, {"frequency_cm-1": 190, "symmetry": "E (⊥ c)", "relative_intensity": 11, "raman_active": true, "kinetic_energy": "N 64%, Zn 29%"}, {"frequency_cm-1": 200, "symmetry": "A1 (∥ c)", "relative_intensity": 9, "raman_active": true, "kinetic_energy": "Sr 60%, Zn 21%"}, {"frequency_cm-1": 243, "symmetry": "A1 (∥ c)", "relative_intensity": 28, "raman_active": true, "kinetic_energy": "Ca 70%, Zn 22%"}, {"frequency_cm-1": 293, "symmetry": "E (⊥ c)", "relative_intensity": 93, "raman_active": true, "kinetic_energy": "N 90%", "motion": "bends ZnN₂ groups"}, {"frequency_cm-1": 653, "symmetry": "A1 (∥ c)", "relative_intensity": 100, "raman_active": true, "kinetic_energy": "N 81%, Zn 19%", "motion": "stretches Zn–N"}, {"frequency_cm-1": 693, "symmetry": "A1 (∥ c)", "relative_intensity": 51, "raman_active": true, "kinetic_energy": "N 91%", "motion": "stretches Zn–N"}]}, "ground_state": {"method": "r²SCAN", "program": "dft", "energy_above_hull_meV_per_atom": 33, "magnetic_order": "none"}, "notes_on_the_results": {"notes": ["The second strongest line, at 293 cm⁻¹, is 93% as strong as the strongest, so a small error could make them change places.", "The Born charges, as means over directions and each element's atoms, are 2.49 for Sr, 2.45 for Ca, 0.69 for Zn and −2.82 for N. A line's dipole needn't follow from the mean Born charges, since their principal values run from −0.15 to 2.36 for Zn and from −3.90 to −2.26 for N."]}, "run_times": {"this_property": ["r²SCAN DFPT Γ-point phonons, permittivity and Born charges with their ground state (5 atoms, 243 k-points, further k-points of its own for the field's response): 15 s on 16 vCPUs (Intel Xeon)."]}}